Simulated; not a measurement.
{"formula": "SrRuIrGa2", "space_group": "I-4m2", "property": "electric field gradients and quadrupole couplings", "method": {"name": "r²SCAN", "program": "dft", "known_error": "These runs use's own PAW data, which differ from the ground state's."}, "notes": ["The gradients are for atoms at rest. Vzz is the tensor's principal value of largest size. A coupling is the size of eQVzz/h, for the isotope's tabulated quadrupole moment Q (Stone, IAEA, INDC(NDS)-0833, 2021).", "Spin–orbit coupling is left out, which can move the gradients at and beside Ir. In our tests it moved some heavy elements' by next to nothing, and Bi's in Bi₂Se₃ by over half."], "caution": "Some of these results are doubtful; see the notes after them.", "values": {"sites": {"Sr": {"Vzz_1e21_V_per_m2": -7.63, "asymmetry": 0.0, "isotope": "87Sr", "quadrupole_coupling_size_MHz": 56.3, "highest_NQR_line_MHz": 9.38}, "Ru": {"Vzz_1e21_V_per_m2": 4.61, "asymmetry": 0.0, "isotope": "101Ru", "quadrupole_coupling_size_MHz": 51.3, "highest_NQR_line_MHz": 15.4}, "Ir": {"Vzz_1e21_V_per_m2": 19.7, "asymmetry": 0.0, "Vzz_axis": "along c", "isotope": "191Ir", "quadrupole_coupling_size_MHz": 389, "highest_NQR_line_MHz": 195}, "Ga": {"Vzz_1e21_V_per_m2": 3.37, "asymmetry": 0.27, "isotope": "69Ga", "quadrupole_coupling_size_MHz": 14.0, "highest_NQR_line_MHz": 7.06}}}, "structure": {"cell": {"a": 4.292, "c": 10.423}, "sites": [["Sr", "2a", 0, 0, 0], ["Ru", "2c", 0, 0.5, 0.25], ["Ir", "2d", 0, 0.5, 0.75], ["Ga", "4e", 0, 0, 0.3675]], "relaxed_in": "r²SCAN", "starting_structure": "a calculated one from the Alexandria database"}, "ground_state": {"method": "r²SCAN", "program": "dft", "energy_above_hull_meV_per_atom": 64, "magnetic_order": "none"}, "notes_on_the_results": {"notes": ["By Löwdin's projections in the DFT code, Ir's d orbitals hold 8.12 electrons, and dxy + dx²−y² − (dxz + dyz)/2 − dz² is −0.20, with z along the axis of Vzz. These counts move charge from anions to cations, so they compare only between sites with like neighbours, and to about 0.03 electron. A positive imbalance makes Vzz more positive, but uneven p orbitals, which aren't counted, often outweigh it.", "The gradient at Ir is less sure than the known error says.", "At Sr, Ru and Ga, a coarser mesh of k-points may change the gradient by up to a quarter, or by 0.04 × 10²¹ V/m² where it is small."]}, "run_times": {"this_property": ["r²SCAN single point with electric field gradients (5 atoms, 4,096 k-points): 89 s on 4 vCPUs (Intel Xeon).", "r²SCAN single point with electric field gradients on a coarser k-mesh as a check (5 atoms, 1,944 k-points): 22 s on 4 vCPUs (Intel Xeon).", "r²SCAN single point (5 atoms, 972 k-points): 16 s on 4 vCPUs (Intel Xeon).", "Together these used 8.5 vCPU-minutes."]}}